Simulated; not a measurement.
{"step": "AlCl* + H* → Al* + HCl*", "face": "NiAl(100)", "about": "Part of a network of reactions for the thermal atomic layer deposition of NiAl on itself. The slab was cut from the crystal at rev-vdW-DF2's lattice (a = 2.881 Å), and is 8.6 Å thick, with its lowest 57% of atoms held and Al outermost. In rev-vdW-DF2 its surface energy is 26% above that of the lowest face that was tried, (110), at chemical potentials midway between those of the film's equilibria with its two neighbouring solids. In rev-vdW-DF2's tests of this slab with Cl, CO and an adatom, a finer k-mesh than the energies' moved an energy of adsorption by up to 0.02 eV (1.4%), a wider cell (where the site was the same) by 0.007 eV (0.4%), and more held layers by 0.03 eV (1.9%), where the percentages are of those energies' mean size.", "method": "Plane-wave PAW DFT in our DFT code. rev-vdW-DF2 made the structures and vibrations, from starts that learned potentials proposed, and r²SCAN+rVV10, optB88-vdW and RPBE are single points on those structures. optB88-vdW is close kin to rev-vdW-DF2, so their agreement shows little, and RPBE has no dispersion, so it binds large fragments too weakly. A star marks what is adsorbed. Each fragment is alone in its cell on a clean face, where a film that grows is crowded and rough. Energies are electronic, with no zero-point energy unless they say so. The slab is Al48Ni36, with its lowest 48 atoms held, in a cell of 1.00 nm² by 25 Å, with a dipole correction. Its k-mesh is 2×2 shifted for structures and 3×3 shifted for energies, which are extrapolated from a Gaussian smearing of 0.2 eV. Each energy had a search for lower electronic states. rev-vdW-DF2's also tested for a magnet, and the other methods have spin only where it found one. Reactants and products are each at their lowest found, and apart, from runs that aren't among those timed here.", "search": "The learned potential PET-MAD began 36 scans and 80 guesses with the bonds half made, and refined the lowest.", "known_errors": ["Against 9 binding energies of H, O and small molecules on Ru, Rh and Ir, derived from measurements, the mean absolute error was 0.33 eV (29% of the mean size) in rev-vdW-DF2, 0.49 (43%) in r²SCAN+rVV10, 0.33 (29%) in optB88-vdW and 0.29 (25%) in RPBE. In rev-vdW-DF2, all of them were too strong. RPBE's error is mostly that of NH₃ and two alkanes, which it binds too weakly or not at all. In rev-vdW-DF2, 7 differences between them of over 0.2 eV (0.61 on average) were 25% off, and 100% had the right sign. So rev-vdW-DF2 missed our pass mark (0.2 eV and 25%, with differences under 50% off and 85% right in sign). Trends between faces are barely tested. No measured case had a halogen, a precursor or a large ligand, or was on Mo or a compound.", "In all 26 whole reactions that were checked against tabulated enthalpies (of metal halides, carbonyls and RuO₄), all four methods put the way from the gaseous precursor to the film too far uphill, by a mean 1.6 to 1.9 eV a molecule (47% to 57% of the mean size). Their spread doesn't show this error, and how it's shared among the steps is unknown.", "A random 162 steps were searched again on PET-MAD alone, about three times as hard and from another seed. In rev-vdW-DF2 its top was over 0.1 eV lower (about 14% of a typical barrier) in 24, and that much higher in 11. Only 10 of the lower ones were converged saddles that lead to the products, and those were at most 0.5 eV lower.", "As a test of the program alone, VASP made r²SCAN+rVV10 single points on the same structures for 1099 steps of smaller fragments without spin. Its barriers differed from our DFT code's by a mean 0.004 eV (0.6% of their mean size), and by at most 0.03."], "outcome": "Its barrier is unknown, which doesn't show that the step is slow. The search with the potential found no path from these reactants to these products.", "notes": ["HCl* has no energy, as it relaxed to Cl* + H*."], "run_times": ["a search for a fragment's poses with the learned potential PET-MAD (86 atoms): 149 s on 16 vCPUs (Intel Xeon).", "a search for a step's saddles with the learned potential PET-MAD (87 atoms): 577 s on 16 vCPUs (AMD EPYC)."]}